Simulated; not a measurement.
{"formula": "Hf4SnAsN2", "space_group": "P-6m2", "property": "plasma frequency and Fermi velocity", "method": {"name": "r²SCAN", "program": "The DFT code and BoltzTraP2 26.3.1", "known_error": "In our tests on 28 metals, its plasma frequencies missed the measured ones by 13% in the median and were mostly too high, most of all in the magnets Fe and FeSn, at 1.7 and 2.6 times the measured."}, "notes": ["BoltzTraP2 interpolated the bands from 300 irreducible k-points. The sums over the Fermi surface are at 300 K, without spin–orbit coupling. The plasma frequency is Drude's, unscreened. All electrons are taken to have one mean free path λ, which isn't calculated. Correlations that make electrons heavier are left out."], "structure": {"cell": {"a": 3.347, "c": 13.174}, "sites": [["Hf", "2g", 0, 0, 0.3584], ["Hf", "2h", "1/3", "2/3", 0.1758], ["Sn", "1a", 0, 0, 0], ["As", "1d", "1/3", "2/3", 0.5], ["N", "2i", "2/3", "1/3", 0.2669]], "relaxed_in": "r²SCAN", "starting_structure": "a calculated one from the Open Quantum Materials Database"}, "values": {"plasma_frequency_eV": 4.63, "rms_fermi_velocity_1e5_m_per_s": 7.06, "resistivity_times_mean_free_path_1e-16_ohm_m2": 16.8, "lowest_plasma_frequency_eV": 2.8, "highest_plasma_frequency_eV": 5.32, "resistivity_times_mean_free_path_along_best_axis_1e-16_ohm_m2": 12.8, "resistivity_times_mean_free_path_along_worst_axis_1e-16_ohm_m2": 43.3}, "ground_state": {"method": "r²SCAN", "program": "dft", "energy_above_hull_meV_per_atom": 118, "magnetic_order": "none"}, "notes_on_the_results": {"notes": ["The plasma frequency is 5.32 eV in the ab plane and 2.80 along c, with a root mean square of 4.63. On their own k-mesh, these sums have 0.26 states per eV and atom at the Fermi level.", "The resistivity times λ is 12.8 × 10⁻¹⁶ Ω m² in the ab plane and 43.3 along c, with a harmonic mean of 16.8."]}, "run_times": {"this_property": ["r²SCAN single point with band energies, 2 runs (8 atoms, 432 k-points): 35 s (bands at 72 k-points) and 48 s (bands at 132 k-points) on 4 vCPUs (Intel Xeon).", "r²SCAN single point with band energies, 3 runs (8 atoms, 432 k-points): from 18 s to 21 s (both of those: bands at 320 k-points) on 16 vCPUs, summing to 60 s.", "BoltzTraP2, band interpolation and Boltzmann transport, 3 runs (8 atoms, 8 bands): from 11 s (300 irreducible k-points) to 13 s (132 irreducible k-points) on 4 vCPUs (AMD EPYC), summing to 36 s.", "Together these used 24 vCPU-minutes."]}}